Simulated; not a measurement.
{"formula": "CuCr4VSe8", "space_group": "F-43m", "property": "band gap", "method": {"name": "HSE06, without phonons or spin–orbit coupling", "program": "dft", "known_error": "In our tests on 44 magnetic insulators of 3d metals, HSE06 missed the measured gap, mostly an edge of absorption, by 0.7 eV on average, and was usually too wide."}, "notes": ["The least direct gap is taken within one spin.", "HSE06 can open a false gap in a magnetic chalcogenide, pnictide or intermetallic compound of V, Cr, Fe, Co or Ni that is really a metal, or make a real gap far too wide: in one of our tests three times the measured one.", "The remaining notes are on the crystal's structure and ground state.", "r²SCAN can choose the wrong magnetic order, or give one to a crystal that really has none."], "values": {"band_gap_eV": 0.94, "gap_type": "indirect", "valence_top_at": "L", "conduction_bottom_at": "X", "least_direct_gap_eV": 1.29, "least_direct_gap_at": "L"}, "structure": {"cell": {"a": 10.51}, "sites": [["Cu", "4a", 0, 0, 0], ["Cr", "16e", 0.6281, 0.6281, 0.6281], ["V", "4c", 0.25, 0.25, 0.25], ["Se", "16e", 0.3837, 0.3837, 0.3837], ["Se", "16e", 0.8671, 0.8671, 0.8671]], "relaxed_in": "r²SCAN", "starting_structure": "a calculated one from the Open Quantum Materials Database"}, "ground_state": {"method": "r²SCAN", "program": "dft", "energy_above_hull_meV_per_atom": 19, "band_gap_eV": 0.3, "magnetic_order": "ferromagnetic"}, "notes_on_the_results": {"notes": ["Both edges belong to the majority spin."]}, "run_times": {"this_property": ["HSE06 single point with band energies (14 atoms, 3×3×3 k-mesh, bands at 3 k-points, spin-polarised): 79 s on 16 vCPUs (AMD EPYC).", "PBEsol+U single point, 7 runs (14 atoms, 2×2×2 k-mesh, spin-polarised): 7 to 15 s each on 4 vCPUs (AMD EPYC), summing to 82 s.", "PBEsol+U search for the lowest filling of the orbitals (14 atoms, 2×2×2 k-mesh, spin-polarised, light settings): 30 s on 4 vCPUs (AMD EPYC).", "HSE06 single point with band energies (14 atoms, 3×3×3 k-mesh, bands at 3 k-points, spin-polarised): 2.7 min on 16 vCPUs (AMD EPYC).", "Together these used 72 vCPU-minutes."]}}